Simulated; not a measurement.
{"formula": "Ag2CuNiF6", "space_group": "P2_1/c", "property": "magnetic ground state among collinear orders", "method": {"name": "r²SCAN+U (U = 3 eV on Cu and 2.4 eV on Ni)", "program": "dft", "known_error": "On oxides and halides with a U in our tests, it told rightly whether a magnet has a net moment or is an antiferromagnet in 158 of 184, missed measured ordered moments by 0.3 μB on average, and gave an order to 10 of 11 that really have none. Its competing phases and elements may have used any of our builds. Put on one zero, their energies agreed within 0.13 meV per atom in nine of ten, but about one magnetic run in fifty ended in another state."}, "notes": ["The moments are spins alone, and a site's is that within a sphere whose radius is about 0.4 of its atom's shortest bond.", "In our tests on five chlorides and bromides, the gap in r²SCAN with a U was up to 1.5 eV too narrow. We have tested no fluoride, whose gap may be several eV too narrow.", "Where Cu is beyond divalent, the gap and the moments can be false: r²SCAN with a U gave both to LaCuO₃, whose films are paramagnetic metals (Wang et al., arXiv:2504.07369, 2025)."], "caution": "Some of these results are doubtful; see the notes after them.", "values": {"magnetic_order": "antiferromagnetic", "kind_of_order_is_decided_in_this_method": true, "net_moment_μB_per_formula_unit": 0.0, "site_moments_μB": {"Cu": [0.8, -0.8], "Ni": [1.73, -1.73]}, "list_of_orders": [{"order": "the ground state's order (spins opposed in all of the Cu–Ni pairs at 3.83 Å, none at 4.19 Å and none at 6.82 Å)", "energy_meV_per_magnetic_atom": -42}, {"order": "spins opposed in all of the Cu–Ni pairs at 3.83 Å, half at 4.19 Å and half at 6.82 Å", "energy_meV_per_magnetic_atom": -41}, {"order": "Cu opposed to Ni (spins opposed in all of the Cu–Ni pairs at 3.83 Å, all at 4.19 Å and all at 6.82 Å)", "energy_meV_per_magnetic_atom": -40}, {"order": "spins opposed in half of the Cu–Ni pairs at 3.83 Å, none at 4.19 Å and none at 6.82 Å", "energy_meV_per_magnetic_atom": -21}, {"order": "parallel spins", "energy_meV_per_magnetic_atom": 0}]}, "structure": {"cell": {"a": 5.401, "b": 5.411, "c": 9.986, "beta": 123.04}, "sites": [["Ag", "4e", 0.2563, 0.0285, 0.7498], ["Cu", "2a", 0, 0, 0], ["Ni", "2d", 0.5, 0, 0.5], ["F", "4e", 0.2074, 0.0127, 0.2663], ["F", "4e", 0.2218, 0.7041, 0.0295], ["F", "4e", 0.3261, 0.1934, 0.0303]], "relaxed_in": "r²SCAN+U (U = 3 eV on Cu and 2.4 eV on Ni)", "starting_structure": "a calculated one from the Alexandria database"}, "ground_state": {"method": "r²SCAN+U", "program": "dft", "energy_above_hull_meV_per_atom": 4}, "notes_on_the_results": {"notes": ["By their coarse meshes of k-points, the list's energies can be several meV off.", "Spins are opposed in all of the Cu–Ni pairs at 3.82 Å and in none at 4.19 Å. The spins form alternating (010) layers, 2.7 Å apart. The pairs that F bridges at over 140° are Cu–F–Ni at 3.82 Å (152 to 153°), all opposed; and Cu–F–Ni at 4.19 Å (162°), all parallel.", "This is the lowest state found from 20 collinear starts. The list's distances and energies, per Cu or Ni atom, are from rougher runs with fewer k-points, on the structure relaxed from parallel spins. With the two compared states relaxed and with the full k-points, this state lies 43 meV per Cu or Ni atom below parallel spins. The list leaves out further states, from −21 up.", "The electrons with a U may settle in several states, and this is the lowest that a search found in this cell."]}}